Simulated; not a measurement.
{"formula": "C8H16N2O4", "space_group": "P2_1/c", "property": "relaxed structure and formation energy", "method": {"name": "r²SCAN+rVV10", "program": "dft", "known_error": "On molecular and organic crystals with hydrogen in our tests, none with a Hubbard U, it put 14 formation energies 0.1 eV per atom below their measured enthalpies, and made volumes 5% too small, on average. Its competing phases and elements may have used any of our builds. Put on one zero, their energies agreed within 0.13 meV per atom in nine of ten, but about one magnetic run in fifty ended in another state."}, "notes": ["DFT took every step of the relaxation. No distortion of lower symmetry was looked for, except any that an order of spins or orbitals brings, so the crystal may be unstable against one.", "The hull is built from a list of measured and predicted phases of these elements, in the same method. Most of those were relaxed by a learned potential and then loosely by DFT, which in a few left the potential's cell as it was.", "The formation energy leaves out zero-point energy, which matters with so much hydrogen.", "The cohesive energy is relative to free atoms, and not to free molecules.", "An organic compound can lie far above the hull and still keep, since its bonds change only over high barriers.", "The groups are judged by their atoms' distances, and leave out bonds to metals.", "A label such as C1 counts that element's sites, in the structure's order.", "The formation energy is relative to graphite, H₂ molecules, O₂ molecules and N₂ molecules.", "Our list of phases has no other structure of this formula, so none was compared.", "In a crystal of molecules, the gap in r²SCAN+rVV10 was typically 35 to 45% narrower than by G₀W₀ in our tests."], "caution": "Some of these results are doubtful; see the notes after them.", "values": {"formation_energy_eV_per_atom": -0.269, "energy_above_hull_meV_per_atom": 281, "cohesive_energy_eV_per_atom": 4.27, "band_gap_eV": 5.18, "gap_is_direct": true, "least_direct_gap_eV": 5.18, "density_g_per_cm3": 1.44, "volume_Å3_per_atom": 7.86, "magnetic_order": "none", "covalent_groups_of_non_metals_per_formula_unit": {"C8H16N2O4": 1}, "dimensions_of_bonding": 0, "is_polar": false, "nearest_neighbours_Å": {"C–H": 1.09, "C–O": 1.23, "C–N": 1.35, "O–N": 1.39}, "neighbours": {"C1": "2 H at 1.09 Å (105° apart) and 2 C at 1.51 Å (C–C–C 111°)", "C2": "3 H at 1.09 Å and 1 O at 1.44 Å", "C3": "1 O at 1.23 Å, 1 N at 1.35 Å (O–C–N 120°) and 1 C at 1.51 Å", "C4": "3 H at 1.09 Å and 1 N at 1.45 Å", "H1, H2, H3, H4, H5, H6, H7 and H8": "1 C at 1.09 Å", "O1": "1 C at 1.23 Å", "O2": "1 N at 1.39 Å and 1 C at 1.44 Å (N–O–C 111°)", "N": "2 C at 1.35 and 1.45 Å and 1 O at 1.39 Å"}, "lowest_mixture_of_other_formulas": [{"formula": "NH3·H2O", "space_group": "Pbca", "share_of_atoms": 0.467, "formation_energy_eV_per_atom": -0.675}, {"formula": "C", "share_of_atoms": 0.25}, {"formula": "H2O", "space_group": "R-3", "share_of_atoms": 0.2, "formation_energy_eV_per_atom": -1.067, "structure_is_from": "the Materials Project"}, {"formula": "CH4", "space_group": "I-43m", "share_of_atoms": 0.083, "formation_energy_eV_per_atom": -0.258, "structure_is_from": "the Materials Project"}], "energy_above_that_mixture_meV_per_atom": 281}, "structure": {"cell": {"a": 3.923, "b": 11.014, "c": 10.971, "beta": 95.58}, "sites": [["C", "4e", 0.0796, 0.0626, 0.0053], ["C", "4e", 0.2301, 0.1217, 0.5516], ["C", "4e", 0.2164, 0.0908, 0.1358], ["C", "4e", 0.4465, 0.7348, 0.2289], ["H", "4e", 0.0394, 0.6446, 0.9453], ["H", "4e", 0.1069, 0.6326, 0.526], ["H", "4e", 0.2743, 0.6626, 0.1926], ["H", "4e", 0.2844, 0.0714, 0.9451], ["H", "4e", 0.2694, 0.0777, 0.465], ["H", "4e", 0.3195, 0.0636, 0.6289], ["H", "4e", 0.631, 0.7541, 0.1633], ["H", "4e", 0.3018, 0.683, 0.7433], ["O", "4e", 0.1855, 0.0226, 0.2234], ["O", "4e", 0.4314, 0.2313, 0.5526], ["N", "4e", 0.3798, 0.198, 0.1543]], "relaxed_in": "r²SCAN+rVV10", "before_relaxation": {"source": "a measured one from the Crystallography Open Database", "space_group": "P2_1/c", "cell": {"a": 4.264, "b": 11.152, "c": 11.165, "beta": 98.48}, "sites": [["C", "4e", 0.0721, 0.0619, 0.0058], ["C", "4e", 0.2116, 0.1296, 0.5512], ["C", "4e", 0.2269, 0.0879, 0.1332], ["C", "4e", 0.428, 0.7271, 0.2358], ["H", "4e", 0.0061, 0.6532, 0.9525], ["H", "4e", 0.092, 0.621, 0.5183], ["H", "4e", 0.209, 0.7232, 0.2465], ["H", "4e", 0.2289, 0.0689, 0.9515], ["H", "4e", 0.2351, 0.0814, 0.4819], ["H", "4e", 0.2754, 0.0841, 0.6237], ["H", "4e", 0.4653, 0.6728, 0.1726], ["H", "4e", 0.4786, 0.6927, 0.7139], ["O", "4e", 0.2198, 0.0186, 0.2177], ["O", "4e", 0.4066, 0.2345, 0.5521], ["N", "4e", 0.3748, 0.194, 0.1526]]}}, "measured": ["The calculation began from the structure of COD 2218595 (Yao, Acta Crystallographica E, 2008, doi:10.1107/S1600536808018369)."], "notes_on_the_results": {"notes": ["Its volume ends 10% smaller and its cell's a ends 8% shorter than in the measured structure from which it began. The calculation leaves out thermal and zero-point expansion.", "The strongest bonds, judged by their lengths, form separate C₈H₁₆O₄N₂ groups, and the shortest contact between those is H–O at 2.28 Å. Between atoms other than H it is C–O at 3.17 Å.", "No moments survive from a start with parallel spins.", "The band gap is direct, at the zone-boundary point k = (0.5, 0, 0). The valence bands are as high at a point near k = (0.5, 0.25, 0), to within 0.01 eV. Here k is in the reciprocal axes of the conventional cell."]}, "run_times": {"relaxation_and_ground_state": ["The learned potential PET-MAD, first guess at the structure, which DFT may not use (60 atoms): 69 s on 4 vCPUs (AMD EPYC).", "r²SCAN+rVV10 single point, 2 runs (60 atoms, 20 k-points, spin-polarised): 13 s each on 16 vCPUs (Intel Xeon).", "r²SCAN+rVV10 relaxation, 7 runs (60 atoms): from 13 s (20 k-points, 3 steps) to 42 s (12 k-points, 16 steps) on 16 vCPUs (Intel Xeon), summing to 2.9 min.", "r²SCAN+rVV10 single point with band energies, 2 runs (60 atoms, 20 k-points): 20 s (bands at 25 k-points) and 25 s (bands at 74 k-points) on 16 vCPUs (Intel Xeon).", "Together these used 70 vCPU-minutes."]}}